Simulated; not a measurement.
{"formula": "RbNa2AcI6", "space_group": "R3", "property": "Bader charges", "method": {"name": "r²SCAN+rVV10, with Bader's analysis of the density", "program": "our DFT code", "known_error": "In our tests on over 100 crystals, our DFT code's and VASP's mean charges of an element differed by 0.01 e in the median, and by about 0.3 e at most, in perchlorates, where our DFT code's match a calculation with all the electrons."}, "notes": ["A Bader charge is not an oxidation state: in a salt it's usually smaller, and in an alloy it also counts how the atoms share the space.", "Our own script averages the atoms' charges, and gives any maximum of the density on a bond between two like atoms of a non-metal or metalloid to those atoms.", "The values leave out spin–orbit coupling.", "The remaining notes are on the crystal's structure and ground state.", "The gap of a halide in r²SCAN+rVV10 is typically 25 to 35% too narrow, by our tests.", "With spin–orbit coupling a gap in r²SCAN+rVV10 is usually too narrow, so it needn't be nearer the real one than the gap without."], "structure": {"cell": {"a": 8.269, "c": 22.254}, "sites": [["Rb", "3a", 0, 0, 0], ["Na", "3a", 0, 0, 0.2009], ["Na", "3a", 0, 0, 0.7121], ["Ac", "3a", 0, 0, 0.5202], ["I", "9b", 0.0204, 0.3397, 0.7847], ["I", "9b", 0.0765, 0.7371, 0.2838]], "relaxed_in": "r²SCAN+rVV10", "starting_structure": "a calculated one from the Alexandria database"}, "values": {"mean_charges_e": {"Rb": 0.84, "Na": 0.87, "Ac": 2.07, "I": -0.77}, "mean_basin_volumes_Å3": {"Rb": 30.2, "Na": 10.2, "Ac": 27.7, "I": 58.2}}, "ground_state": {"method": "r²SCAN+rVV10", "program": "our DFT code", "energy_above_hull_meV_per_atom": 67, "magnetic_order": "none"}, "notes_on_the_results": {"notes": ["The basins leave out 3% of the cell, where the density is under 0.001 electrons per bohr³."]}, "run_times": {"this_property": ["Our DFT code, r²SCAN+rVV10 single point with Bader charges (10 atoms, 98 k-points): 2.8 min on 4 vCPUs (Intel Xeon)."]}}